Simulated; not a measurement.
{"formula": "SrNiRhSn2", "space_group": "P4/nmm", "property": "Mössbauer parameters", "of": {"nucleus": "119Sn"}, "method": {"name": "r²SCAN", "program": "dft", "known_error": "In our tests its isomer shifts missed 27 measured ones by 0.12 mm/s on average, and its splittings were typically a quarter off, and too large for tin(II)."}, "notes": ["The parameters are for atoms at rest. Velocities are for the γ ray of 23.87 keV. The splitting has the sign of eQVzz, for the excited level's tabulated quadrupole moment Q of −132 mb (Stone, IAEA, INDC(NDS)-0833, 2021). A site's number counts its element's sites in the structure's order.", "The isomer shift is against CaSnO₃ or SnO₂, from the density at the nucleus by a straight line that is fitted to the measured shifts of 27 sites. How well it ranks similar crystals hasn't been tested.", "Spin–orbit coupling is left out, which can move the gradients at and beside Sn. In our tests it moved some heavy elements' by next to nothing, and Bi's in Bi₂Se₃ by over half."], "structure": {"origin_choice": 2, "cell": {"a": 4.472, "c": 10.631}, "sites": [["Sr", "2c", 0.25, 0.25, 0.2476], ["Ni", "2c", 0.25, 0.25, 0.6248], ["Rh", "2a", 0.75, 0.25, 0], ["Sn", "2b", 0.75, 0.25, 0.5], ["Sn", "2c", 0.25, 0.25, 0.8691]], "relaxed_in": "r²SCAN", "starting_structure": "a calculated one from the Open Quantum Materials Database"}, "values": {"sites": {"Sn1": {"isomer_shift_mm_per_s": 1.78, "quadrupole_splitting_mm_per_s": 1.13, "Vzz_1e21_V_per_m2": -13.7, "asymmetry": 0, "Vzz_axis": "along c"}, "Sn2": {"isomer_shift_mm_per_s": 1.76, "quadrupole_splitting_mm_per_s": 0.43, "Vzz_1e21_V_per_m2": -5.23, "asymmetry": 0, "Vzz_axis": "along c (towards a neighbouring Ni)"}}, "mean_isomer_shift_mm_per_s": 1.77}, "ground_state": {"method": "r²SCAN", "program": "dft", "energy_above_hull_meV_per_atom": 0, "magnetic_order": "none"}, "notes_on_the_results": {"notes": ["By Löwdin's projections, Sn1's valence shell holds 1.38 s and 2.87 p electrons, of which the p orbital along the axis of Vzz holds 1.11 electrons, and the two across it 0.88 each on average; Sn2's valence shell holds 1.33 s and 2.80 p electrons, of which the p orbital along the axis of Vzz holds 0.98 electrons, and the two across it 0.91 each on average. These counts move charge from anions to cations, so they compare only between sites with like neighbours, and to about 0.03 electron. In our tests such counts followed large changes of a gradient, but not always those of about 10%. In a few test crystals an s electron was worth about +3.6 mm/s of shift, and a p electron −0.4."]}, "run_times": {"this_property": ["r²SCAN single point with electric field gradients (10 atoms, 1,960 k-points): 25 s on 16 vCPUs (AMD EPYC).", "r²SCAN single point with electric field gradients (10 atoms, 864 k-points): 38 s on 4 vCPUs (AMD EPYC).", "r²SCAN single point (10 atoms, 432 k-points): 34 s on 4 vCPUs (AMD EPYC).", "Together these used 11 vCPU-minutes."]}}